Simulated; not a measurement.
{"formula": "RhPSe", "space_group": "P2_13", "property": "Seebeck coefficient against doping and temperature", "of": {"carriers": "electrons"}, "method": {"name": "Boltzmann equation at a constant relaxation time, on r²SCAN's bands with spin–orbit coupling", "program": "The DFT code and BoltzTraP2 26.3.1"}, "notes": ["BoltzTraP2 interpolated the bands from 383 k-points that symmetry leaves distinct, and misses further points near the edges by about 2 meV.", "Each mass is that of one parabolic band with as many electrons and the same conductivity or Seebeck coefficient. Those are of the electrons alone, and count the undoped crystal's own among them.", "While one sign of carrier conducts, the coefficient depends on how the relaxation time changes with energy, and not on its length. The second set of values has scattering in proportion to the density of states, which in doped crystals missed measurements by more, nearly always falling short, and sometimes had the wrong sign.", "Doping only moves the Fermi level in the static crystal's bands, which is crude at 10²¹ per cm³. Phonon drag and polarons are left out, and whether the crystal can be so doped or so heated isn't calculated.", "The remaining notes are on the crystal's structure and ground state.", "A real form can lie above another if it is made at high pressure or temperature. DFT can also misrank two forms, as r²SCAN puts rutile above anatase, and hcp Co above bcc.", "The gap in r²SCAN is typically 20 to 30% too narrow, by our tests."], "caution": "Some of these results are doubtful; see the notes after them.", "values": {"net_doping_per_cm3": [1e+18, 1e+19, 1e+20, 1e+21], "seebeck_coefficient_microvolt_per_K": {"300 K": [-724, -526, -330, -152], "600 K": [-813, -615, -417, -224], "900 K": [-715, -652, -455, -258]}, "seebeck_coefficient_with_scattering_by_density_of_states_microvolt_per_K": {"300 K": [-654, -456, -264, -114], "600 K": [-787, -589, -393, -215], "900 K": [-446, -644, -451, -260]}, "conductivity_over_relaxation_time_1e18_per_ohm_m_s": {"300 K": [0.02, 0.2, 2.0, 18], "600 K": [0.017, 0.17, 1.7, 17], "900 K": [0.018, 0.17, 1.6, 16]}, "undoped_seebeck_coefficient_microvolt_per_K": {"900 K": 385}, "undoped_seebeck_coefficient_with_scattering_by_density_of_states_microvolt_per_K": {"900 K": 652}, "undoped_conductivity_over_relaxation_time_1e18_per_ohm_m_s": {"900 K": 0.011}, "undoped_carriers_of_each_sign_per_cm3": {"900 K": 1.7e+17}, "fermi_level_above_the_conduction_band_bottom_eV": {"300 K": [-0.15, -0.09, -0.03, 0.05], "600 K": [-0.36, -0.24, -0.12, 0.01], "900 K": [-0.59, -0.41, -0.23, -0.04]}, "conductivity_mass_in_electron_masses": {"300 K": [1.4, 1.4, 1.4, 1.6], "600 K": [1.6, 1.6, 1.7, 1.7], "900 K": [1.7, 1.7, 1.7, 1.7]}, "seebeck_mass_in_electron_masses": {"300 K": [5.9, 6.0, 6.0, 6.2], "600 K": [5.9, 5.9, 5.9, 5.9], "900 K": [5.3, 5.3, 5.3, 5.2]}, "highest_power_factor_over_relaxation_time_1e10_W_per_m_K2_s": {"300 K": 41, "600 K": 83, "900 K": 110}, "doping_at_that_power_factor_per_cm3": {"300 K": 1e+21, "600 K": 1e+21, "900 K": 1e+21}, "seebeck_coefficient_at_that_power_factor_microvolt_per_K": {"300 K": -152, "600 K": -224, "900 K": -258}, "gap_of_these_bands_eV": 1.34}, "structure": {"cell": {"a": 5.826}, "sites": [["Rh", "4a", 0.0138, 0.0138, 0.0138], ["P", "4a", 0.6135, 0.6135, 0.6135], ["Se", "4a", 0.3847, 0.3847, 0.3847]], "relaxed_in": "r²SCAN", "starting_structure": "a calculated one from the Materials Project"}, "ground_state": {"method": "r²SCAN", "program": "dft", "energy_above_hull_meV_per_atom": 20, "magnetic_order": "none"}, "notes_on_the_results": {"notes": ["The undoped crystal's own electrons and holes change the coefficient by 10 μV/K or more up to 10¹⁸ per cm³ at 900 K, and the second set's often at heavier doping and lower temperature too. Those values hang on the gap, and on giving electrons and holes the same relaxation time. r²SCAN usually makes a gap too narrow. HSE06 gives these bands a gap of 1.79 eV.", "The bands have a gap of 1.34 eV, against a gap of 1.37 eV without spin–orbit coupling.", "Within 0.3 eV of their bottom, the conduction bands have minima at a point near k = (0.28, 0.12, 0) (12 valleys, with one spin), at a point near k = (0.43, 0.43, 0.43) (8 valleys, with one spin, 0.01 eV higher), at a point near k = (0.28, 0.12, 0) (12 valleys, with one spin, 0.04 eV higher), at R (one valley, 0.12 eV higher) and further off at other points. Here k is in the reciprocal axes of the conventional cell. Valleys with a barrier of under 15 meV between them count as one. Where the coupling parts the spins, a valley that is named for a point may lie beside it.", "The undoped values hang on the gap, and the coefficient above all on the assumption that electrons and holes have the same relaxation time. At 300 and 600 K the gap is too wide for the sums to give them.", "The highest power factor is sought among the dopings of 10¹⁷ to 10²¹ per cm³ that give the coefficient the carriers' own sign, and leave the Fermi level within 0.5 eV of the gap. At 300, 600 and 900 K it is still rising at one of those limits.", "The remaining notes are on the crystal's structure and ground state.", "The crystal lies 20 meV per atom above another structure of this formula, one from Alexandria in space group Pca2_1."], "on_the_method": {"known_error": "In our only tests with gaps over 1 eV in r²SCAN, on three oxides and TiCoSb, whose gaps reach 2.2 eV, it fell short of all 14 measured coefficients, typically by a third."}}, "run_times": {"this_property": ["r²SCAN+SOC single point with band energies, 5 runs (12 atoms, 54 k-points): from 13 s (bands at 13 k-points) to 75 s (bands at 139 k-points) on 16 vCPUs (AMD EPYC), summing to 3.9 min.", "BoltzTraP2, band interpolation and Boltzmann transport (12 atoms, 24 bands, 383 irreducible k-points): 21 s on 4 vCPUs (AMD EPYC).", "BoltzTraP2, band interpolation and search for valleys (12 atoms, 24 bands, 383 irreducible k-points): 22 s on 4 vCPUs (AMD EPYC).", "Together these used 65 vCPU-minutes."]}}